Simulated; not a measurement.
{"formula": "NbFe2Pd6", "space_group": "C2/m", "property": "plasma frequency and Fermi velocity", "method": {"name": "r²SCAN", "program": "The DFT code and BoltzTraP2 26.3.1", "known_error": "In our tests on 28 metals, its plasma frequencies missed the measured ones by 13% in the median and were mostly too high, most of all in the magnets Fe and FeSn, at 1.7 and 2.6 times the measured."}, "notes": ["BoltzTraP2 interpolated the bands from 3232 irreducible k-points. The sums over the Fermi surface are at 300 K, without spin–orbit coupling. The plasma frequency is Drude's, unscreened. All electrons are taken to have one mean free path λ, which isn't calculated. Correlations that make electrons heavier are left out.", "These are the figures of the magnetic order that is given, and can change much with that order.", "The remaining notes are on the crystal's structure and ground state.", "r²SCAN puts the magnetic metals Cr, Fe and Co too low in energy beside many of their compounds, so one that has been made can seem unstable, most of all where that element is among its competing phases.", "r²SCAN can give a metal moments that are too large, or that the real one lacks, and can choose the wrong order."], "structure": {"cell": {"a": 8.937, "b": 3.737, "c": 8.327, "beta": 108.48}, "sites": [["Nb", "2a", 0, 0, 0], ["Fe", "4i", -0.0009, 0, 0.3423], ["Pd", "4i", 0.3365, 0, 0.1152], ["Pd", "4i", 0.3397, 0, 0.7749], ["Pd", "4i", 0.3391, 0, 0.4482]], "relaxed_in": "r²SCAN", "starting_structure": "a calculated one from the Alexandria database"}, "values": {"plasma_frequency_eV": 4.1, "rms_fermi_velocity_1e5_m_per_s": 3.82, "resistivity_times_mean_free_path_1e-16_ohm_m2": 12.4, "lowest_plasma_frequency_eV": 3.46, "highest_plasma_frequency_eV": 4.71, "resistivity_times_mean_free_path_along_best_axis_1e-16_ohm_m2": 10.3, "resistivity_times_mean_free_path_along_worst_axis_1e-16_ohm_m2": 18.2, "spin_polarisation_of_current_percent": -2}, "ground_state": {"method": "r²SCAN", "program": "dft", "energy_above_hull_meV_per_atom": 35, "magnetic_order": "ferromagnetic"}, "notes_on_the_results": {"notes": ["The plasma frequency is 4.71 eV at 6° from c, 4.03 along b and 3.46 at 6° from the normal to the bc plane, with a root mean square of 4.10.", "The resistivity times λ is 10.3 × 10⁻¹⁶ Ω m² at 5° from c, 11.1 along b and 18.2 at 5° from the normal to the bc plane, with a harmonic mean of 12.4.", "The mean plasma frequency is 2.88 eV for the majority spin and 2.92 eV for the minority spin, which add in squares. In these sums the two spins have 0.24 and 0.40 states per eV and atom, with root-mean-square velocities of 4.38 and 3.44 × 10⁵ m/s. With one relaxation time, the current's spin polarisation is 2%, in favour of the minority spin."]}, "run_times": {"this_property": ["r²SCAN single point with band energies, 17 runs (9 atoms, 784 k-points, spin-polarised): from 31 s (bands at 404 k-points) to 49 s (bands at 320 k-points) on 16 vCPUs (AMD EPYC), summing to 11 min.", "BoltzTraP2, band interpolation and Boltzmann transport, 3 runs (9 atoms): from 10 s (13 bands, 181 irreducible k-points) to 13 s (13 bands, 1,180 irreducible k-points) on 4 vCPUs (Intel Xeon), summing to 36 s.", "BoltzTraP2, band interpolation and Boltzmann transport (9 atoms, 13 bands, 3,232 irreducible k-points): 95 s on 32 vCPUs (AMD EPYC).", "Together these used 3.7 vCPU-hours."]}}